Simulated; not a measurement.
{"formula": "MgZn7Se8", "space_group": "F-43m", "property": "point defect", "of": {"defect": "Zr on Mg's site"}, "method": {"name": "HSE06 supercell at one k-point, with the atoms relaxed from where r²SCAN left them after a search in PBEsol, and corrected for its size, with r²SCAN's changes of energy in a larger supercell of 128 atoms", "program": "VASP 6.6.1, with our DFT code for the band gap and the permittivities, and pydefect 0.10.1 for the correction", "known_error": "Twelve levels of V to Ni in five semiconductors, none an oxide or halide, lay 0.2 eV too near the valence band on average and up to 0.75; those tests had no larger supercell, no relaxation in the hybrid and no 4d or 5d guest. This method failed a later check on impurities of many sorts, though it would have passed without the cases in Ge. It missed 11 of 52 measured levels, and we allowed at most a fifth. With each missed one put at a band edge, it was off by 17% of the gap on average, and a guess of mid-gap by 24%. That leaves out 54 more, which it hadn't settled or hadn't been run for. Of the 33 in hosts other than Ge it missed 2, and was off by 9%, against that guess's 24%."}, "notes": ["Charges from +2 to 0 were calculated, in a supercell of 64 atoms whose images lie 11.4 Å apart. There, at one mean-value k-point, away from Γ, VASP relaxed eleven defect structures with PBEsol, and then, with r²SCAN, the best at each charge that the defect held. A relaxation stops, often at its first step in the second functional, once it is predicted to gain under 4 meV more in the first or 8 meV in the second, and that gain is counted. One that runs out of steps may have up to 50 meV left. The size correction (after Kumagai and Oba) uses a static permittivity of 9.1.", "Each charge's spin was chosen at a k-point that splits degenerate levels, and in PBEsol unless another came close there, so a higher one may be the true one. Only the nearest neighbours are listed, so longer bonds may be left out.", "The remaining notes are on the crystal's structure and ground state.", "The gap in r²SCAN is typically 20 to 30% too narrow, by our tests."], "caution": "Some of these results are doubtful; see the notes after them.", "structure": {"cell": {"a": 11.402}, "sites": [["Mg", "4a", 0, 0, 0], ["Zn", "4b", 0.5, 0.5, 0.5], ["Zn", "24g", 0, 0.25, 0.25], ["Se", "16e", 0.128, 0.128, 0.128], ["Se", "16e", 0.6251, 0.6251, 0.6251]], "relaxed_in": "r²SCAN", "starting_structure": "an ordered model of a disordered alloy, made by putting other elements into a structure from the Materials Project or the Crystallography Open Database and relaxing it with the learned potential PET-OMat"}, "values": {"host_band_gap_eV": 2.49, "stable_charges": [2, 1, 0], "further_charges_may_be_stable": true, "transition_levels": [{"charges": "+2/+1", "above_valence_band_eV": 1.39, "below_conduction_band_eV": 1.1}, {"charges": "+1/0", "above_valence_band_eV": 2.37, "below_conduction_band_eV": 0.12}], "capture_of_a_carrier": {"charge_before": 1, "captures": "hole", "zero_phonon_line_eV": 1.39, "relaxation_energy_eV": 0.31, "mean_phonon_energy_meV": 26, "huang_rhys_factor": 11.7, "classical_barrier_to_nonradiative_capture_eV": 0.96, "emission_peak_if_radiative_eV": 1.09, "emission_width_at_300_K_eV": 0.31}}, "ground_state": {"method": "r²SCAN", "program": "our DFT code", "energy_above_hull_meV_per_atom": 9, "magnetic_order": "none"}, "notes_on_the_results": {"notes": ["VASP then relaxed the perfect cell and three of the defect's structures in HSE06, on the same lattice. The perfect cell's atoms hardly moved. The valence-band top is the perfect cell's highest level, moved by r²SCAN's step from its k-point to the true top, and the gap of 2.5 eV is HSE06's by our DFT code.", "With r²SCAN, VASP also relaxed the states that are stable or nearly so in a larger supercell, of 128 atoms whose images lie 16.1 Å apart, and corrected them likewise. That changed their energies by +0.06 eV at +2, +0.01 eV at +1 and +0.01 eV at 0. HSE06 wasn't run in that cell, and its energies at those charges are given the same changes.", "As the Fermi level rises through the gap, the defect's charge goes from +2 to +1, then 0. (+2/+1) lies 1.39 eV above the valence-band top and 1.10 eV below the conduction-band bottom. (+1/0) lies 2.37 eV above the valence-band top and 0.12 eV below the conduction-band bottom. No negative state was found to be stable in the gap.", "Counting from the valence-band top, the study from r²SCAN's energies, in the same gap, has (+2/+1) at 1.49 eV; (+1/0) at 2.31 eV.", "At a charge of +2, it has 4 Se at 2.54 Å, where Mg had 4 Se at 2.53 Å. At a charge of +1, with one unpaired electron and 87% of the atoms' spin on one Zr, it has 4 Se at 2.59 Å, where Mg had 4 Se at 2.53 Å. At a charge of 0, with two unpaired electrons and 85% of the atoms' spin on one Zr, it has 4 Se at 2.61 Å, where Mg had 4 Se at 2.53 Å.", "The defect's own relaxation in HSE06 gained 0.02 eV at +2, 0.01 eV at +1 and 0.01 eV at 0.", "At a charge of +1 the defect can capture a hole from the valence-band top, which frees 1.39 eV. The atoms then move, by 1.7 amu^½ Å in mass-weighted distance, and give 0.31 eV to phonons, so the emission peaks at 1.09 eV. Of that relaxation, 0.11 eV is the correction for the cell's size, mostly for the ions' polarisation beyond it. The motion and its forces are only those within the cell. By the forces that set off that motion, the phonons' mean energy is 26 meV, and so the Huang–Rhys factor is 12. That makes the band 0.21 eV wide at half its height in the cold, and 0.31 eV at 300 K. The two states' parabolas cross 0.96 eV up, which is the classical barrier to capture without light. Any error in HSE06's gap passes into these energies. Stiff modes rule the phonons' mean energy, so the Huang–Rhys factor is a lower bound. This isn't the light of a transition within Zr's own d or f shells, which wasn't calculated. In our one test, HSE06 put the emission of C in GaN 0.6 eV too low.", "Where Zr has a partly filled d or f shell, its levels are less sure, since its starting structures and spins come from semilocal functionals, and a hybrid too can misplace such a shell. No run was made at a negative charge, since the search stops where PBEsol shows no level of the defect's own for more electrons, so such a state isn't ruled out.", "HSE06 often makes so wide a gap too narrow, by a few tenths of an eV or, in the widest, by over 2 eV, so levels may lie further from one edge or both than is given, and one just inside the true gap may be missed.", "The functionals r²SCAN, HSE06 and DD-RSH-CAM agree that this defect can turn positive (a donor level), and that it is stable at a charge of +2, +1 and 0. A level counts here however deep it is, and needn't dope the crystal. Further charges may be stable in each. Of the levels that can be compared, (+1/0) differs most: r²SCAN, HSE06 and DD-RSH-CAM put it 93%, 95% and 84% of the way up their gaps, and differ by 11% of the gap. These results aren't independent: each hybrid starts from r²SCAN's structures and spins and tries no other charge, and r²SCAN takes HSE06's band edges.", "Across a series of dopants on Mg's site in this crystal, r²SCAN and HSE06 agree on the trend of the levels that both give as values. Among 6 dopants, 12 pairs of those levels have the same charges and lie at least 5% of the gap apart in some functional, and both put 12 of these pairs in the same order. That leaves out any level that one of them doesn't settle, on which they may agree less. On whether a dopant can turn positive, negative, both or neither anywhere in the gap, they agree for 6 of the 6 whose stable charges both give. DD-RSH-CAM has too few of those levels to be compared."]}, "run_times": {"this_property": ["Our DFT code, r²SCAN single point (16 atoms, 3×3×3 k-mesh): 11 s on 4 vCPUs (AMD EPYC).", "Our DFT code, HSE06 single point with band energies (16 atoms, 3×3×3 k-mesh, bands at 1 k-point): 47 s on 16 vCPUs (AMD EPYC).", "Our DFT code, r²SCAN single point with band energies (16 atoms, 4×4×4 k-mesh, bands at 4 k-points): 15 s on 4 vCPUs (AMD EPYC).", "Our DFT code, r²SCAN DFPT Γ-point phonons, permittivity and Born charges with their ground state (16 atoms, 4×4×4 k-mesh, further k-points of its own for the field's response): 81 s on 16 vCPUs (AMD EPYC).", "pydefect, finite-size charge corrections, 13 runs: 1 to 3 s each on 4 vCPUs (AMD EPYC), summing to 28 s.", "Its runs, timed or not, include those on the perfect crystal, and the semilocal search for the defect's structures."]}}